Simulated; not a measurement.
{"formula": "Cr4GaGeC2", "space_group": "P-6m2", "property": "magnetocrystalline anisotropy and orbital moments", "method": {"name": "r²SCAN with spin–orbit coupling, in the projected form, by second variation, summed by tetrahedra", "program": "dft", "known_error": "On 20 ferromagnetic metals in our tests, given their measured structures and orders, it had the measured easy direction for 16 and the anisotropy constant within a factor of two for 10, but another order can reverse its sign. r²SCAN has no unique form for spins that can tilt. On 60 random magnets with small cells, in the DFT code but with smearing, older PAW data and coarser k-meshes, the spin–orbit part in its multicollinear form, which we trust less, differed from the projected form's by a median of 21%, and had the other sign for 6. In the projected form, second variation came within 10% of self-consistent runs for 56 of the 58 of those that had both."}, "notes": ["The anisotropy is for 0 K, and includes the dipolar energy. We haven't tested the orbital moments against measurements.", "The remaining notes are on the crystal's structure and ground state.", "r²SCAN puts the magnetic metals Cr, Fe and Co too low in energy beside many of their compounds, so one that has been made can seem unstable, most of all where that element is among its competing phases.", "r²SCAN can give a metal moments that are too large, or that the real one lacks, and can choose the wrong order."], "structure": {"cell": {"a": 2.991, "c": 12.269}, "sites": [["Cr", "2g", 0, 0, 0.3367], ["Cr", "2h", "1/3", "2/3", 0.1683], ["Ga", "1a", 0, 0, 0], ["Ge", "1d", "1/3", "2/3", 0.5], ["C", "2i", "2/3", "1/3", 0.2519]], "relaxed_in": "r²SCAN", "starting_structure": "a calculated one, made by putting other elements into a structure from the Materials Project or the Crystallography Open Database and relaxing it with the learned potential PET-OMat"}, "values": {"anisotropy_constant_MJ_per_m3": -0.23, "anisotropy_energy_meV_per_magnetic_atom": -0.034, "easy_plane_at_right_angles_to": "c", "direction_is_clear_of_the_k_point_error": true, "orbital_moments_μB": {"spins along c": {"Cr1": -0.017, "Cr2": -0.007, "Ge": 0.004}, "spins along a": {"Cr1": -0.01, "Cr2": -0.011, "Ge": 0.0}}}, "ground_state": {"method": "r²SCAN", "program": "dft", "energy_above_hull_meV_per_atom": 3, "magnetic_order": "ferrimagnetic"}, "notes_on_the_results": {"notes": ["In the calculated order, spins are opposed in all of the Cr1–Cr2 pairs at 2.69 Å and in none of the Cr1–Cr1 pairs at 2.99 Å. An element's sites are numbered as they come in the structure. The real crystal's pattern can be another.", "Spin–orbit coupling is added to the collinear state by second variation. In r²SCAN the spin moments within atomic spheres are Cr1 1.96, Cr2 −1.83, Ga 0.10, Ge −0.09 μB.", "The spins lie in the plane at right angles to c. Along c they cost 0.0337 meV per magnetic atom more, so K = −0.227 MJ/m³, to within about 0.064 from the k-points and how they are summed.", "In meV per magnetic atom, the energy along a less that along c is made of +0.036 from spin–orbit coupling in second variation with smearing, +0.004 from removing the smearing and −0.074 from the dipolar fields between the atoms (without a sample's shape). Half the change in each element's spin–orbit energy is Cr +0.039, Ga −0.012, Ge +0.010, C −0.001. That splits what two elements cause together equally between them, and would add up to the first part if second order were exact.", "Orbital moments are means over a site's atoms, projected on orthogonalised (Löwdin) atomic orbitals, in second variation, and positive where parallel to the atom's spin.", "The dipolar part is summed over the spin density of the run without spin–orbit coupling. It leaves out each atom's field on itself, taking an atom to be all the points that lie nearest to it. With touching spheres as the atoms, it would be −0.070 meV per magnetic atom, in place of −0.074.", "In its projected form, r²SCAN sees the spin density only along the direction that is being tested, so a tilt of the spins away from that direction has no exchange field.", "The finest k-mesh has 3,528 points. The directions' energies are summed on it by tetrahedra, which have no smearing but converge more slowly with the k-mesh. The density, the spin and orbital moments and the elements' shares have a Gaussian smearing of 0.1 eV. The PAW data and the cutoff, of 528 eV, are the defaults of the DFT code."]}, "run_times": {"this_property": ["r²SCAN single point (8 atoms, 441 k-points, spin-polarised): 42 s on 4 vCPUs (Intel Xeon).", "NumPy and SciPy, dipolar sum over the spin density: 7 s on 4 vCPUs (Intel Xeon).", "r²SCAN single point with force-theorem magnetic anisotropy, continued from the converged state (8 atoms, 441 k-points, 3,528-point k-mesh for the non-self-consistent bands, spin-polarised): 6.5 min on 4 vCPUs (Intel Xeon).", "Together these used 29 vCPU-minutes."]}}